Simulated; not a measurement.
{"property": "hyperfine couplings of a paramagnetic defect, as ESR and ENDOR would see them", "host": "β-Ga₂O₃", "formula": "Ga2O3", "defect": "Be on a site of Ga next to S on a site of O", "symbol": "Be_Ga–S_O", "charge": 0, "spin_S": "1/2", "lies_on": "site 1 of Ga's 2 kinds (4 O at a mean 1.84 Å in the crystal) and site 1 of O's 3 kinds (3 Ga at a mean 1.91 Å in the crystal)", "method": "Every coupling is calculated by DFT, and not measured, in the plane-wave PAW program VASP 6.6.1 (a patched build), with the tensors as in Szász, Hornos, Marsman and Gali (Phys. Rev. B 88, 075202). Each is under its method's name: the screened hybrid HSE06; DD-PBE0, an unscreened hybrid with a share of 1/ε∞ = 0.265 of exact exchange (with ε∞ from r²SCAN in our DFT code); the meta-GGA r²SCAN; or the GGA PBEsol. With less exact exchange a trapped carrier tends to spread further. The cell has 170 sites, on r²SCAN's lattice from our DFT code, with the Γ point alone, a cutoff of 405 eV and the PAW files Be_sv, Ga_d_GW, O and S_GW. The starting structure and the spin came from an earlier search over sites, shapes and spins, in r²SCAN and HSE06 in our DFT code. HSE06 relaxed it at that spin, aiming at forces under 0.05 eV/Å. Each method was then made self-consistent at that one structure and spin, from HSE06's orbitals. The contact term includes VASP's perturbative term for the core's polarisation at O, which VASP finds with a GGA's potential in every method. It leaves out the frozen core's polarisation at Ga and S. The calculation is scalar-relativistic, with no spin–orbit coupling, and so has no g shift and no orbital term. It has no vibrations either. Nuclear spins, moments and abundances are from EasySpin's table, after Stone (IAEA INDC(NDS)-0658 and 0650).", "lab_check": "For nuclei other than transition-metal guests' own, the method passed its check against 73 measured couplings of 45 centres: HSE06's median error in a coupling's size was 7%, with 65 within 30%. DD-PBE0's was 7%, r²SCAN's 10% and PBEsol's 19%. HSE06's median error in 16 measured quadrupole couplings' sizes was 8%, and 58 of 71 centres had the point group of their source's model. Signs weren't checked, and many of the measured values were read from abstracts or from others' tables. Another 8 measured centres have no finished calculation.", "known_error": "In tests in HSE06 on a few centres, the largest coupling of the atom with the most spin changed by up to 7% in a cell twice as large (5 centres, in SiC, AlN, Si₃N₄ and HfO₂), by up to 3% with a higher cutoff and finer grids (9 centres), and by under 1% when relaxed further (10). In the first two of those tests, weaker couplings changed by up to 11% and 6%. All of those were at the Γ point. For five more centres in smaller cells of InGaZnO₄, In₂O₃ and ZnO, three of them at a mean-value point, the higher cutoff and finer grids changed none by over 4%. In narrower gaps the spin reaches further, and the errors are larger: for Se⁺ in Si, in PBEsol, 512 sites on a mesh changed the nearest Si's coupling by about 20%, and a weaker one by over a factor of two. Each PAW file was tested on a few small radicals or free ions, against all-electron X2C in PySCF in the same functional, with the coupling's operator by our own code. Each isotope below has VASP's error in a for the worst test with s-like spin, and for the worst with pure p or d spin, whose a comes from polarisation alone, where there was such a test. Those errors are percentages of the all-electron HSE06 value, and a positive one lies on the side away from zero. With p or d spin, much of r²SCAN's and PBEsol's difference from HSE06 in a is this error in the core's treatment, so b and the atoms' spins compare the functionals more fairly. The field gradients weren't tested in that way. Quadrupole couplings of B, Zn, Ga, Ge and In may be somewhat off. Searching 61 defects again, with three times the random moves, found a lower state at 7 of their 183 stable charges (4%).", "definitions": "Couplings are for H = S·A·I, with the state's whole spin S, and include the sign of the isotope's magnetic moment. The isotropic part a is the contact term. The axial part b is half of the dipolar principal value of largest size, so an axial tensor has a + 2b along its axis and a − b across it. At g = 2, 28.0 MHz splits a line by 1 mT. Vzz is the electric field gradient's principal value of largest size, and η is |Vxx − Vyy|/|Vzz|. In the methods other than HSE06, b and Vzz are from the principal values whose axes lie nearest to HSE06's. An atom's spin is the net spin, in electrons, of all the space that is nearer to it than to any other atom, so a vacancy's is shared among its neighbours. The parts by angular momentum are those within its PAW sphere, which misses much of a diffuse orbital and can take in some of a neighbour's. Places are in Å from the defect's middle. They and the axes are in the Cartesian frame of the primitive cell below. A small v is a vacancy.", "notes": ["In the search this charge was never the lowest, at any Fermi level in the gap, so it would be seen only out of equilibrium, as after light or irradiation.", "The quadrupole coupling of Be may be somewhat too large, through its PAW file.", "In r²SCAN the a of Be is a little rough. "], "structure_in_HSE06": {"in_words": "One Be lies 0.56 Å from a 4-fold site of Ga, with 3 O at 1.61 to 1.62 Å and 1 S at 2.17 Å. One S lies 0.33 Å from a 3-fold site of O, with 1 Be at 2.17 Å, 2 Ga at 2.32 Å and 8 O at 2.80 to 3.00 Å. Those two atoms are 2.17 Å apart.", "atoms_as_element_x_y_z_spin": ["Be 0.37 0.00 1.02 0.01", "S -0.37 0.00 -1.02 0.74", "O 1.19 -1.38 0.86 0.05", "O 1.19 1.37 0.86 0.05", "O -1.01 0.00 1.86 0.00", "Ga 0.17 -1.64 -2.56 0.00", "Ga 0.16 1.64 -2.58 0.00"]}, "spin_on_all_atoms_by_element": {"HSE06": {"Be": 0.01, "Ga": 0.0, "O": 0.26, "S": 0.74}, "DD-PBE0": {"Be": 0.01, "Ga": 0.0, "O": 0.25, "S": 0.74}, "r²SCAN": {"Be": 0.0, "Ga": -0.01, "O": 0.32, "S": 0.69}, "PBEsol": {"Be": 0.01, "Ga": 0.01, "O": 0.38, "S": 0.6}}, "isotopes": {"³³S": {"I": "3/2", "γ/2π_MHz/T": 3.272, "Q_barn": -0.0678, "natural_abundance_percent": 0.76, "tests_on_radicals": {"with s-like spin": {"all_electron_a_in_HSE06_MHz": 230, "VASP's_error_percent": {"HSE06": 1, "r²SCAN": -3, "PBEsol": 3}}, "with pure p spin": {"all_electron_a_in_HSE06_MHz": 34.3, "VASP's_error_percent": {"HSE06": -1, "r²SCAN": -18, "PBEsol": 18}}, "VASP's_error_in_b_in_HSE06_percent": 0}}, "⁹Be": {"I": "3/2", "γ/2π_MHz/T": -5.983, "Q_barn": 0.0529, "natural_abundance_percent": 100.0, "tests_on_radicals": {"with s-like spin": {"all_electron_a_in_HSE06_MHz": -180, "VASP's_error_percent": {"HSE06": 0, "r²SCAN": -8, "PBEsol": 1}}, "VASP's_error_in_b_in_HSE06_percent": -4}}, "⁶⁹Ga": {"I": "3/2", "γ/2π_MHz/T": 10.248, "Q_barn": 0.171, "natural_abundance_percent": 60.108, "tests_on_radicals": {"with s-like spin": {"all_electron_a_in_HSE06_MHz": 1783, "VASP's_error_percent": {"HSE06": -1, "r²SCAN": -3, "PBEsol": 0}}, "with pure p spin": {"all_electron_a_in_HSE06_MHz": -310, "VASP's_error_percent": {"HSE06": 22, "r²SCAN": 31, "PBEsol": 5}}, "VASP's_error_in_b_in_HSE06_percent": -2}}, "¹⁷O": {"I": "5/2", "γ/2π_MHz/T": -5.774, "Q_barn": -0.0256, "natural_abundance_percent": 0.038, "tests_on_radicals": {"with s-like spin": {"all_electron_a_in_HSE06_MHz": -275, "VASP's_error_percent": {"HSE06": 3, "r²SCAN": 15, "PBEsol": 6}}, "with pure p spin": {"all_electron_a_in_HSE06_MHz": -58.8, "VASP's_error_percent": {"HSE06": 5, "r²SCAN": 69, "PBEsol": 19}}, "VASP's_error_in_b_in_HSE06_percent": 2}}}, "about_the_shells": "No symmetry was imposed on the runs. The approximate point group has those of the crystal's operations that keep the nearby atoms within 0.07 Å (0.2 Å in a flexible network, if its bonds match), and the main spins and their couplings within 15%, in HSE06 or on a mesh if one was run. Spins and tensors are averaged over it, since the supercell and its k-point often have less symmetry than the defect. Where they split like nuclei by more than that, the group found is too low. A shell is the nuclei of one element that lie about as far from the defect's middle and whose principal values match within about 5% of the largest, by symmetry or by chance. Its values are their mean, and its place, neighbours and axis are those of one of them. Only the defect's own atoms, those with the most spin and the most strongly coupled are given, and none that lies nearly as close to the defect's image in the next cell. The values are for one frozen structure, whose spin can be gathered on fewer atoms than ESR finds. A real centre that hops or tunnels between like distortions shows their average, and one on another of the host's sites may differ.", "approximate_point_group": "Cs", "shells": [{"nucleus": "³³S", "count": 1, "role": "the defect's own and the one with the most spin in HSE06", "place_Å": "-0.37 0.00 -1.02", "neighbours": "1 Be at 2.17 Å and 2 Ga at 2.32 Å", "spin_on_each_atom": {"HSE06": 0.737, "DD-PBE0": 0.744, "r²SCAN": 0.685, "PBEsol": 0.604}, "spin_in_its_sphere_in_HSE06": {"s": 0.015, "p": 0.472, "d": 0.001}, "isotropic_a_MHz": {"HSE06": 19.8, "DD-PBE0": 18.7, "r²SCAN": 48.8, "PBEsol": 19.4}, "axial_b_MHz": {"HSE06": 75.2, "DD-PBE0": 75.9, "r²SCAN": 69.4, "PBEsol": 62.3}, "principal_values_in_HSE06_MHz": [170, -55.9, -54.8], "axis_of_b_in_HSE06": "0.99 0.00 0.16", "quadrupole_coupling_eQVzz/h_MHz": {"HSE06": -37.9, "DD-PBE0": -38.4, "r²SCAN": -33.4, "PBEsol": -28.7}, "η_in_HSE06": 0.01}, {"nucleus": "⁹Be", "count": 1, "role": "the defect's own", "place_Å": "0.37 0.00 1.02", "from_the_nearest_atom_with_the_most_spin_Å": 2.17, "neighbours": "3 O at 1.61 to 1.62 Å and 1 S at 2.17 Å", "spin_on_each_atom": {"HSE06": 0.006, "DD-PBE0": 0.006, "r²SCAN": 0.003, "PBEsol": 0.005}, "spin_in_its_sphere_in_HSE06": {"s": -0.001, "p": -0.001}, "isotropic_a_MHz": {"HSE06": 1.71, "DD-PBE0": 1.69, "r²SCAN": 2.26, "PBEsol": 1.48}, "axial_b_MHz": {"HSE06": -0.64, "DD-PBE0": -0.65, "r²SCAN": -0.53, "PBEsol": -0.46}, "principal_values_in_HSE06_MHz": [2.38, 2.31, 0.44], "axis_of_b_in_HSE06": "0.20 0.00 0.98", "quadrupole_coupling_eQVzz/h_MHz": {"HSE06": 1.42, "DD-PBE0": 1.42, "r²SCAN": 1.32, "PBEsol": 1.27}, "η_in_HSE06": 0.04}, {"nucleus": "⁶⁹Ga", "count": 2, "place_Å": "0.17 -1.64 -2.56", "from_the_nearest_atom_with_the_most_spin_Å": 2.32, "neighbours": "5 O at 1.93 to 2.11 Å and 1 S at 2.32 Å", "spin_on_each_atom": {"HSE06": -0.002, "DD-PBE0": -0.002, "r²SCAN": -0.004, "PBEsol": -0.001}, "spin_in_its_sphere_in_HSE06": {"s": -0.003, "p": -0.004, "d": 0.001}, "isotropic_a_MHz": {"HSE06": -50.9, "DD-PBE0": -50.8, "r²SCAN": -54.2, "PBEsol": -45.3}, "axial_b_MHz": {"HSE06": -0.82, "DD-PBE0": -0.84, "r²SCAN": -1.16, "PBEsol": -0.57}, "principal_values_in_HSE06_MHz": [-52.5, -50.3, -49.8], "axis_of_b_in_HSE06": "-0.58 0.61 0.53", "quadrupole_coupling_eQVzz/h_MHz": {"HSE06": -7.87, "DD-PBE0": -7.87, "r²SCAN": -8.53, "PBEsol": -8.58}, "η_in_HSE06": 0.87}, {"nucleus": "¹⁷O", "count": 2, "place_Å": "-2.65 -1.52 -0.08", "from_the_nearest_atom_with_the_most_spin_Å": 2.89, "neighbours": "3 Ga at 1.84 to 1.95 Å", "spin_on_each_atom": {"HSE06": 0.04, "DD-PBE0": 0.04, "r²SCAN": 0.047, "PBEsol": 0.054}, "spin_in_its_sphere_in_HSE06": {"s": 0.002, "p": 0.033}, "isotropic_a_MHz": {"HSE06": -14.2, "DD-PBE0": -14.3, "r²SCAN": -15.6, "PBEsol": -11.4}, "core's_part_of_a_in_HSE06_MHz": 5.43, "axial_b_MHz": {"HSE06": -6.86, "DD-PBE0": -6.74, "r²SCAN": -7.98, "PBEsol": -8.47}, "principal_values_in_HSE06_MHz": [-27.9, -7.5, -7.1], "axis_of_b_in_HSE06": "0.78 0.47 -0.41", "quadrupole_coupling_eQVzz/h_MHz": {"HSE06": 5.29, "DD-PBE0": 5.29, "r²SCAN": 5.03, "PBEsol": 4.95}, "η_in_HSE06": 0.43}, {"nucleus": "¹⁷O", "count": 2, "place_Å": "1.19 -1.38 0.86", "from_the_nearest_atom_with_the_most_spin_Å": 2.81, "neighbours": "1 Be at 1.61 Å and 2 Ga at 1.84 to 1.93 Å", "spin_on_each_atom": {"HSE06": 0.046, "DD-PBE0": 0.045, "r²SCAN": 0.06, "PBEsol": 0.071}, "spin_in_its_sphere_in_HSE06": {"s": 0.002, "p": 0.04}, "isotropic_a_MHz": {"HSE06": -10.6, "DD-PBE0": -10.8, "r²SCAN": -12.8, "PBEsol": -7.73}, "core's_part_of_a_in_HSE06_MHz": 6.67, "axial_b_MHz": {"HSE06": -8.08, "DD-PBE0": -7.85, "r²SCAN": -10.1, "PBEsol": -11.4}, "principal_values_in_HSE06_MHz": [-26.8, -2.64, -2.47], "axis_of_b_in_HSE06": "0.25 -0.42 0.87", "quadrupole_coupling_eQVzz/h_MHz": {"HSE06": 5.32, "DD-PBE0": 5.33, "r²SCAN": 4.96, "PBEsol": 4.8}, "η_in_HSE06": 0.43}, {"nucleus": "⁶⁹Ga", "count": 2, "place_Å": "-3.11 -1.53 -1.86", "from_the_nearest_atom_with_the_most_spin_Å": 3.25, "neighbours": "4 O at 1.83 to 1.87 Å", "spin_on_each_atom": {"HSE06": 0.001, "DD-PBE0": 0.001, "r²SCAN": 0.0, "PBEsol": 0.002}, "spin_in_its_sphere_in_HSE06": {"s": -0.001, "p": -0.002}, "isotropic_a_MHz": {"HSE06": -12.3, "DD-PBE0": -12.3, "r²SCAN": -13.0, "PBEsol": -11.0}, "axial_b_MHz": {"HSE06": 0.31, "DD-PBE0": 0.31, "r²SCAN": 0.28, "PBEsol": 0.3}, "principal_values_in_HSE06_MHz": [-12.8, -12.5, -11.7], "axis_of_b_in_HSE06": "0.30 0.95 0.09", "quadrupole_coupling_eQVzz/h_MHz": {"HSE06": 15.9, "DD-PBE0": 15.9, "r²SCAN": 15.6, "PBEsol": 15.7}, "η_in_HSE06": 0.26}, {"nucleus": "¹⁷O", "count": 2, "place_Å": "2.05 -1.52 -2.13", "from_the_nearest_atom_with_the_most_spin_Å": 3.07, "neighbours": "3 Ga at 1.84 to 1.93 Å", "spin_on_each_atom": {"HSE06": 0.018, "DD-PBE0": 0.018, "r²SCAN": 0.02, "PBEsol": 0.02}, "spin_in_its_sphere_in_HSE06": {"s": 0.001, "p": 0.013}, "isotropic_a_MHz": {"HSE06": -6.31, "DD-PBE0": -6.44, "r²SCAN": -6.32, "PBEsol": -4.33}, "core's_part_of_a_in_HSE06_MHz": 2.27, "axial_b_MHz": {"HSE06": -3.08, "DD-PBE0": -3.07, "r²SCAN": -3.34, "PBEsol": -3.16}, "principal_values_in_HSE06_MHz": [-12.5, -3.26, -3.19], "axis_of_b_in_HSE06": "0.73 -0.48 -0.48", "quadrupole_coupling_eQVzz/h_MHz": {"HSE06": 6.74, "DD-PBE0": 6.72, "r²SCAN": 6.56, "PBEsol": 6.61}, "η_in_HSE06": 0.06}, {"nucleus": "¹⁷O", "count": 2, "place_Å": "-1.77 -1.54 -3.16", "from_the_nearest_atom_with_the_most_spin_Å": 2.99, "neighbours": "4 Ga at 1.87 to 2.09 Å", "spin_on_each_atom": {"HSE06": 0.017, "DD-PBE0": 0.017, "r²SCAN": 0.019, "PBEsol": 0.021}, "spin_in_its_sphere_in_HSE06": {"p": 0.013}, "isotropic_a_MHz": {"HSE06": -3.03, "DD-PBE0": -3.07, "r²SCAN": -3.69, "PBEsol": -2.35}, "core's_part_of_a_in_HSE06_MHz": 2.12, "axial_b_MHz": {"HSE06": -2.99, "DD-PBE0": -2.95, "r²SCAN": -3.37, "PBEsol": -3.44}, "principal_values_in_HSE06_MHz": [-9.0, -0.23, 0.13], "axis_of_b_in_HSE06": "0.24 0.55 0.80", "quadrupole_coupling_eQVzz/h_MHz": {"HSE06": -2.6, "DD-PBE0": -2.6, "r²SCAN": -2.51, "PBEsol": -2.53}, "η_in_HSE06": 0.16}], "agreement_between_methods": {"about": "Each is against HSE06. The overlap is 1 − Σ|s − s′|/Σ(|s| + |s′|) over all atoms, and is 1 where their spins are the same. The counts and the mean are over the shells above that have a principal value of 5 MHz or more in HSE06, and the mean is of the changes' sizes, in the principal value whose axis lies nearest to that of HSE06's largest. DD-PBE0 has nearly HSE06's share of exact exchange in this host, so their agreement is little test.", "DD-PBE0": {"overlap_of_the_atoms'_spins": 0.99, "shells_with_the_same_sign_of_a": "7 of 7", "same_strongest_shell": true, "mean_change_in_the_largest_principal_value_percent": 0}, "r²SCAN": {"overlap_of_the_atoms'_spins": 0.94, "shells_with_the_same_sign_of_a": "7 of 7", "same_strongest_shell": true, "mean_change_in_the_largest_principal_value_percent": 11}, "PBEsol": {"overlap_of_the_atoms'_spins": 0.87, "shells_with_the_same_sign_of_a": "7 of 7", "same_strongest_shell": true, "mean_change_in_the_largest_principal_value_percent": 10}}, "host_crystal": {"space_group": "C2/m", "primitive_cell_Å": ["0.0000 3.0398 0.0000", "-1.3888 0.0000 5.6410", "6.1283 -1.5199 0.0022"], "supercell_matrix": [[-2, -2, -1], [-4, 1, 0], [1, -1, -2]], "nearest_image_Å": 12.6}, "run_times": ["a rough start in PBEsol or PBEsol+U, an HSE06 relaxation, and the couplings in HSE06 and then in the three other methods, in VASP (170 atoms): 25,195 s on 32 vCPUs (Intel Xeon)."]}